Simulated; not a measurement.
{"formula": "La2B4O9", "space_group": "P-1", "property": "effective masses", "method": {"name": "r²SCAN without spin–orbit coupling or phonons, as the bare bands' conductivity masses, averaged over each edge's carriers at 300 K", "program": "The DFT code and BoltzTraP2 26.3.1"}, "notes": ["A carrier's mass is the harmonic mean over directions.", "The distance to the next band is the least at one k-point, among the states within 0.1 eV of the edge.", "A density-of-states mass gives the effective density of states at 300 K, and can lie under the conductivity mass where a band isn't parabolic.", "Values are capped at 50 mₑ. A heavier mass is only rough, and the interpolation's noise can make it far too light.", "Coordinates of k are in the reciprocal axes of the conventional cell.", "The remaining notes are on the crystal's structure and ground state.", "The gap in r²SCAN is typically 20 to 30% too narrow, by our tests."], "caution": "Some of these results are doubtful; see the notes after them.", "structure": {"cell": {"a": 6.348, "b": 6.722, "c": 7.707, "alpha": 101.7, "beta": 96.57, "gamma": 102.61}, "sites": [["La", "2i", 0.0414, 0.0936, 0.2811], ["La", "2i", 0.3853, 0.679, 0.3565], ["B", "2i", 0.1291, 0.3574, 0.6579], ["B", "2i", 0.1632, 0.6689, 0.9239], ["B", "2i", 0.2233, 0.3352, 0.9804], ["B", "2i", 0.4928, 0.1568, 0.1824], ["O", "2i", 0.008, 0.7734, 0.0132], ["O", "2i", 0.0485, 0.5327, 0.7508], ["O", "2i", 0.0676, 0.8102, 0.4337], ["O", "2i", 0.257, 0.2675, 0.7957], ["O", "2i", 0.2688, 0.5605, 0.0341], ["O", "2i", 0.2764, 0.4061, 0.5319], ["O", "2i", 0.3181, 0.8494, 0.8849], ["O", "2i", 0.353, 0.2763, 0.1308], ["O", "2i", 0.4389, 0.0586, 0.3161]], "relaxed_in": "r²SCAN", "starting_structure": "a calculated one from the Materials Project"}, "values": {"electron_mass_mₑ": 22, "electron_masses_by_direction_mₑ": {"at 4° from b": 10, "at 19° from a": 39, "at 16° from the normal to the ab plane": "over 50"}, "electron_density_of_states_mass_mₑ": 18, "effective_density_of_conduction_states_at_300_K_per_cm3": 2e+21, "conduction_bottom_at": "zone-boundary point k = (0, 0.5, −0.5)", "distance_to_the_next_conduction_band_eV": 0.01, "hole_mass_mₑ": 8.6, "hole_masses_by_direction_mₑ": {"at 5° from [10−1]": 4.8, "at 12° from the normal to the ac plane": 11, "at 15° from [101]": 20}, "hole_density_of_states_mass_mₑ": 11, "effective_density_of_valence_states_at_300_K_per_cm3": 9.4e+20, "valence_top_at": "near k = (0.37, 0.31, −0.12)", "distance_to_the_next_valence_band_eV": 0.05}, "ground_state": {"method": "r²SCAN", "program": "dft", "energy_above_hull_meV_per_atom": 5, "magnetic_order": "none"}, "notes_on_the_results": {"notes": ["Electrons, whose edge lies at the zone-boundary point k = (0, 0.5, −0.5): 10.4 mₑ at 4° from b, 39.0 at 19° from a and 84 at 16° from the normal to the ab plane, with a harmonic mean of 22.4. Their density-of-states mass, with all bands and valleys, is 18.5 mₑ. At the edge's own wavevector, the next band lies 0.08 eV higher. Among the states within 0.1 eV of the edge, that vertical distance falls to about 0.01 eV.", "HSE06 puts the conduction bottom at zone-boundary point k = (0.5, −0.5, 0), so the electrons' masses may differ from these."], "on_the_method": {"known_error": "We have no test on bands as narrow as its electrons' and holes', whose masses depend strongly on the functional, and whose real carriers often hop as small polarons."}}, "run_times": {"this_property": ["r²SCAN single point with band energies, 5 runs (30 atoms, 36 k-points): from 8 s (bands at 1 k-point) to 29 s (bands at 320 k-points) on 16 vCPUs (AMD EPYC), summing to 1.8 min.", "BoltzTraP2, band interpolation and Boltzmann transport (30 atoms, 24 bands, 354 irreducible k-points): 9 s on 4 vCPUs (AMD EPYC).", "Together these used 29 vCPU-minutes."]}}